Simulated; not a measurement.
{"formula": "Ca3YNi8", "space_group": "R3m", "property": "magnetic moments under pressure", "method": {"name": "r²SCAN, from cells of slightly less and more volume with the shape and atoms relaxed, at 0 K", "program": "dft", "known_error": "In our tests of r²SCAN on three strongly magnetic metals, the net moment's fall with pressure was within 12% of the measured one in two of them, but three times too small in YFe₂, and in 29 crystals whose d ln m/d ln V was 1 or more, another meta-GGA found no magnetic order in half, and typically differed by a factor of two in the rest."}, "caution": "The crystal's structure or ground state is in some doubt; see the notes after the results.", "structure": {"cell": {"a": 5.035, "c": 24.662}, "sites": [["Ca", "3a", 0, 0, 0], ["Ca", "3a", 0, 0, 0.1237], ["Ca", "3a", 0, 0, 0.4955], ["Y", "3a", 0, 0, 0.6219], ["Ni", "3a", 0, 0, 0.3102], ["Ni", "3a", 0, 0, 0.8102], ["Ni", "9b", 0.1652, 0.8348, 0.8947], ["Ni", "9b", 0.1681, 0.8319, 0.3924]], "relaxed_in": "r²SCAN", "starting_structure": "a calculated one from the Alexandria database"}, "values": {"log_moment_slope_with_log_volume": 4.31, "hydrostatic_bulk_modulus_GPa": 106}, "ground_state": {"method": "r²SCAN", "program": "dft", "energy_above_hull_meV_per_atom": 22, "magnetic_order": "ferromagnetic", "kind_of_order_is_decided_in_this_method": false}, "notes_on_the_results": {"notes": ["With 2% less and more volume (steps of 0.02 in ln V), and the shape and atoms relaxed, in the same magnetic order, the pressure changes by +2.21 and −2.03 GPa, which is a bulk modulus of 106 GPa. Each 1% of volume changes a by 0.33% and c by 0.33%.", "The integral of the spin density's size, which is 0.17 μB per atom, changes by −9.09% when squeezed and by +8.15% when stretched, so d ln m/d ln V is 4.31. The net moment changes by −0.105 and +0.088 μB per formula unit.", "The remaining notes are on the crystal's structure and ground state.", "The magnetic order is undecided, since the lowest states are too close to rank with confidence. DFT often gives a metal weak moments that the real one lacks, so this one's may not be real."]}, "run_times": {"this_property": ["r²SCAN relaxation in a fixed cell, 5 runs (12 atoms, 500 k-points, spin-polarised): from 26 s (2 steps) to 76 s (3 steps) on 16 vCPUs, summing to 4.6 min."]}}